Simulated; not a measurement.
{"formula": "Li2O", "space_group": "Pnma", "property": "refractive index and optical absorption", "method": {"name": "r²SCAN by independent particles, moved to HSE06's gap, without excitons, local fields, phonons or spin–orbit coupling", "program": "dft", "known_error": "In our tests on 54 crystals with direct gaps over 1.2 eV, it missed the refractive index measured below the gap by 3% on average, while Abbe numbers were about a quarter too high, and absorption near the edge was often only half the measured."}, "notes": ["The onsets rest on HSE06's gap, which is too narrow in such oxides, and leave out excitons, which lower a real edge and so take back some of that error: little of it in MgO, and more than all of it in cubic Li₂O.", "The remaining notes are on the crystal's structure and ground state.", "The gap in r²SCAN is typically 20 to 30% too narrow, by our tests."], "structure": {"cell": {"a": 5.054, "b": 3.09, "c": 5.814}, "sites": [["Li", "4c", 0.0108, 0.25, 0.1589], ["Li", "4c", 0.141, 0.25, 0.58], ["O", "4c", 0.254, 0.25, 0.9006]], "relaxed_in": "r²SCAN", "starting_structure": "a calculated one from the Materials Cloud three-dimensional crystals database, as copied in the data set Massive Atomic Diversity"}, "values": {"refractive_index_at_long_wavelengths": 1.65, "electronic_permittivity": 2.72, "refractive_index_at_589_nm": 1.66, "refractive_index_at_589_nm_by_polarisation": {"along a": 1.66, "along b": 1.66, "along c": 1.67}, "birefringence_at_long_wavelengths": 0.012, "birefringence_at_589_nm": 0.013, "abbe_number": 57, "onset_of_direct_absorption_at_1_per_μm_eV": 7.52, "onset_above_band_gap_eV": 0.04, "onset_of_direct_absorption_at_10_per_μm_eV": 7.86, "direct_absorption_at_589_nm_per_μm": 0, "efficiency_of_an_ideal_solar_cell_0.5_μm_thick_by_direct_absorption_percent": 0.0}, "measured": ["Measured on Li2O (Fm-3m): electronic permittivity 2.68 (infrared reflectivity).", "Measured on Li2O (antifluorite (C1), Fm-3m): refractive index 1.644 (at 589 nm).", "Measured on Li2O (Fm-3m): refractive index 1.644 (at 589.3 nm, 293 K).", "Measured on Li2O (Fm-3m): refractive index 1.644 (at 589 nm, handbook value).", "Measured on Li2O (cubic, Fm-3m): refractive index 1.644 (at 589 nm, 298 K).", "Measured on Li2O (Fm-3m): refractive index 1.64 (at 590 nm)."], "ground_state": {"method": "r²SCAN", "program": "dft", "energy_above_hull_meV_per_atom": 89, "magnetic_order": "none"}, "notes_on_the_results": {"notes": ["Every transition is moved up by 0.91 eV, which makes the least direct gap 7.48 eV, as in HSE06. That is also its band gap.", "The transition across r²SCAN's least direct gap, at Γ, is allowed: its Kane energy 2|p|²/m is 2.0 eV, as a mean over polarisations (6.1 along a, 0.00 along b and 0.00 along c). Another strong transition lies only 0.07 eV higher, and isn't counted.", "Some polarisation reaches 1 per μm at 7.48 eV, and at 7.66 eV all of them do, a spread of 0.17 eV. By axis, it is first reached at 7.48 eV along a, 7.54 eV along b and 7.66 eV along c.", "Up to 14 eV, the mean ε₂, smoothed, has peaks of 7.0 at 9.6 eV and 3.0 at 12.4 eV.", "The remaining notes are on the crystal's structure and ground state.", "The crystal lies 89 meV per atom above another structure of this formula, a measured one (COD 4121514) in space group Fm-3m."]}, "run_times": {"this_property": ["HSE06 single point (12 atoms, 72 k-points): 9 s on 16 vCPUs (AMD EPYC).", "r²SCAN single point with independent-particle optics, 2 runs (12 atoms, 200 k-points): 5 s (1 k-point for the optics, 21 empty bands) and 1.9 min (29 empty bands) on 4 vCPUs (AMD EPYC).", "Together these used 11 vCPU-minutes."]}}